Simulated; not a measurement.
{"material": "amorphous As₂₁Ge₁₇Te₆₂", "family": "infrared chalcogenide glasses", "design": {"base": "Te", "second": "Ge", "second_percent": 17, "third": "As", "third_percent": 21, "fourth": null, "fourth_percent": 0}, "nominal_atomic_percent": {"As": 21.0, "Ge": 17.0, "Te": 62.0}, "method": "One cell of this glass, which learned potentials quenched from the melt and DFT then relaxed. One cell's values scatter about the glass's. The melts were cooled under a load, which was chosen to bring six trial glasses near their measured densities. So fast a quench leaves more disorder than a real glass has, and the composition may really crystallise or unmix. VASP then calculated the cells in r²SCAN+rVV10 at one k-point, without spin. A cell counts as relaxed if no force is over 0.15 eV/Å. A learned potential proposes how the ions follow a strain or a field, and directions in which it slides are pinned. That can leave one cell's modulus a fifth too high. The moduli are Voigt's averages, an upper bound. Neighbours are counted within 0.4 Å of the sum of their covalent radii but not across four-membered rings, and their means are over the atoms. The mean bond length averages each kind of bond's median. The formation energy is from the elements' crystals and molecules, whose runs had their own cutoff and k-meshes, with no correction. The electrons' responses are plain r²SCAN's. The spectrum is of independent electrons on a finer mesh, with the empty bands raised by HSE06's shift. Tauc's line is fitted where α is 100,000 to 400,000 per cm. The index is at 1550 nm, from that spectrum alone. The index leaves out the defects' absorption, below the Tauc gap or under 0.25 eV in r²SCAN. A nearly gapless cell's index can be a fifth from the others'.", "check_against_measurements": {"summary": "Against measurements on chalcogenide films and glasses, this method's mean error, and its root-mean-square error in a change, were: density 3% low and 4% (32 cases, and 1 with no value); Young's modulus 14% low and 20% (32 cases); index 7% high and 11% (18 cases); dielectric constant κ 4% high and 24% (8 cases, and 2 with no value); Tauc gap 22% low and 29% (27 cases). Over amorphous materials of all sorts, they were 1% high and 2% for 50 bond lengths, and 1% high and 13% for 53 coordination numbers. Between like materials the Tauc gap did no better than predicting no change. There were too few cases to judge dielectric constant κ. No formation energy or thermal conductivity was compared.", "properties": {"density": {"bar": "met", "least_change_taken_as_resolved": "10%"}, "Young's modulus": {"bar": "missed, with an error in a change of 20%, against a bar of 13% and 44% for predicting no change", "least_change_taken_as_resolved": "22%"}, "refractive index": {"bar": "missed, with an error in a change of 11%, against a bar of 3.5% and 22% for predicting no change", "least_change_taken_as_resolved": "13%"}, "mean bond length": {"bar": "missed, with an error in a change of 2.7% among films, against a bar of 2% and 22% for predicting no change", "least_change_taken_as_resolved": "4%"}, "mean coordination number": {"bar": "missed, with an error in a change of 13% (15% among films), against a bar of 10% and 69% for predicting no change", "least_change_taken_as_resolved": "17%"}}, "failed": {"Tauc gap, between like materials": "an error in a change of 29%, against a bar of 9% and 24% for predicting no change"}}, "doubts": ["Its gap in r²SCAN is under 0.25 eV on the spectrum's finer mesh, and defect levels often inflate such a cell's ε∞, which here is 14.3."], "atoms_in_the_cell": {"As": 20, "Ge": 17, "Te": 61}, "density_g_per_cm3": 5.265, "youngs_modulus_gpa": 17.464, "mean_coordination": 2.592, "mean_bond_length_angstrom": 2.64, "formation_energy_ev_per_atom": 0.084, "static_dielectric_constant": 22.192, "refractive_index": 4.24, "tauc_gap_ev": 0.653, "bulk_modulus_gpa": 14.916, "shear_modulus_gpa": 6.692, "electronic_dielectric_constant": 14.322, "hse06_gap_between_levels_at_gamma_ev": 0.58, "failures": [], "structure_from_the_learned_potential": {"cubic_cell_side_angstrom": 14.794, "positions_angstrom": {"As": [[2.783, 2.513, 2.697], [11.258, 0.439, 9.507], [0.681, 14.081, 4.498], [9.741, 8.129, 4.112], [9.223, 0.206, 5.916], [4.72, 1.219, 1.779], [12.336, 4.395, 13.342], [12.484, 11.675, 0.508], [10.616, 12.135, 9.534], [10.957, 2.397, 12.649], [8.854, 12.096, 1.64], [12.628, 8.591, 2.259], [1.945, 6.466, 8.228], [8.665, 2.309, 7.14], [1.83, 6.849, 4.265], [4.047, 4.584, 3.168], [10.082, 8.064, 8.966], [14.118, 4.951, 2.038], [3.376, 14.576, 0.229], [5.409, 2.833, 0.034]], "Ge": [[14.064, 14.134, 10.582], [2.28, 5.539, 10.494], [13.573, 5.485, 5.855], [8.844, 0.926, 9.153], [2.781, 0.573, 11.394], [13.351, 8.511, 11.945], [5.697, 4.351, 8.32], [12.0, 6.213, 1.961], [12.327, 12.568, 2.983], [5.194, 11.624, 12.876], [14.656, 8.508, 0.834], [5.808, 8.872, 14.585], [5.689, 10.514, 3.618], [5.229, 6.695, 11.419], [11.97, 13.013, 13.212], [3.124, 12.438, 9.701], [13.208, 5.569, 9.492]], "Te": [[11.507, 2.987, 10.15], [14.52, 7.946, 9.488], [7.355, 1.653, 11.171], [14.538, 6.769, 13.712], [6.517, 3.844, 3.735], [5.28, 14.21, 13.193], [10.349, 5.59, 3.86], [6.056, 2.104, 7.103], [11.45, 5.526, 7.298], [13.618, 0.169, 13.369], [6.345, 7.759, 9.29], [7.839, 13.323, 8.845], [3.545, 10.24, 14.377], [4.26, 14.717, 9.054], [5.777, 13.411, 6.91], [9.218, 14.619, 0.801], [2.67, 1.658, 5.186], [14.265, 11.569, 4.398], [6.416, 12.687, 2.441], [0.504, 4.426, 7.487], [2.858, 7.503, 12.068], [5.037, 10.826, 10.388], [3.469, 8.485, 5.568], [9.649, 1.325, 3.615], [8.588, 3.616, 12.667], [11.343, 9.336, 14.777], [12.698, 11.525, 11.138], [1.574, 12.987, 11.778], [7.578, 7.548, 5.458], [2.219, 1.773, 13.671], [11.226, 6.948, 11.149], [5.956, 8.124, 2.369], [8.9, 10.17, 9.864], [6.789, 6.658, 13.459], [7.588, 3.721, 1.187], [8.687, 8.654, 1.64], [0.441, 14.593, 1.946], [4.564, 4.127, 10.762], [3.101, 10.708, 3.847], [3.884, 4.91, 0.6], [6.904, 10.19, 5.953], [1.532, 11.499, 7.899], [11.634, 8.913, 7.082], [0.202, 11.043, 0.152], [7.914, 5.513, 8.93], [10.062, 11.886, 4.006], [7.479, 10.648, 13.67], [12.542, 0.37, 2.914], [2.168, 7.678, 1.785], [9.451, 13.518, 12.93], [3.327, 13.752, 4.651], [0.842, 1.748, 9.816], [10.551, 5.931, 14.592], [13.554, 3.509, 4.157], [11.917, 11.695, 7.308], [11.71, 0.532, 6.896], [0.308, 13.94, 7.879], [13.406, 2.97, 0.473], [0.479, 3.98, 11.56], [4.096, 5.459, 6.647], [14.26, 7.85, 4.946]]}}, "structure_relaxed_by_dft": {"cubic_cell_side_angstrom": 14.913, "positions_angstrom": {"As": [[2.674, 2.505, 2.786], [11.311, 0.451, 9.525], [0.721, 14.072, 4.544], [9.976, 8.184, 4.175], [9.294, 0.268, 5.85], [4.7, 1.3, 1.924], [12.27, 4.431, 13.353], [12.394, 11.647, 0.448], [11.035, 12.246, 9.691], [10.885, 2.436, 12.63], [8.948, 12.118, 1.593], [12.555, 8.592, 2.122], [2.324, 6.701, 7.843], [8.722, 2.337, 7.171], [1.698, 7.08, 4.256], [3.845, 4.621, 3.297], [10.143, 8.188, 8.98], [14.112, 4.913, 1.899], [3.406, 14.783, 0.288], [5.403, 2.921, 0.162]], "Ge": [[14.39, 14.26, 10.824], [1.915, 6.24, 10.321], [13.803, 5.349, 5.788], [8.897, 0.878, 9.158], [2.75, 0.77, 11.499], [13.233, 8.416, 11.947], [5.784, 4.442, 8.379], [11.975, 6.163, 1.915], [12.411, 12.597, 2.954], [5.36, 11.738, 13.186], [14.604, 8.533, 0.733], [5.746, 8.742, 14.799], [5.771, 10.534, 3.629], [5.232, 6.729, 11.468], [12.061, 13.067, 13.312], [3.345, 12.624, 9.96], [13.423, 5.421, 9.531]], "Te": [[11.41, 3.043, 10.112], [14.758, 7.898, 9.658], [7.376, 1.509, 11.212], [14.523, 6.777, 13.714], [6.336, 3.948, 3.884], [5.437, 14.329, 13.527], [10.4, 5.587, 3.916], [6.101, 2.174, 7.156], [11.748, 5.456, 7.333], [13.484, 0.216, 13.705], [6.745, 7.849, 9.651], [8.078, 13.327, 8.766], [3.631, 10.379, 14.618], [4.392, 0.031, 9.299], [5.815, 13.475, 7.164], [9.443, 14.576, 0.695], [2.655, 1.585, 5.268], [14.323, 11.552, 4.354], [6.498, 12.679, 2.361], [0.925, 4.568, 7.246], [3.002, 7.993, 11.873], [5.333, 11.076, 10.657], [2.686, 9.177, 5.612], [9.791, 1.357, 3.542], [8.482, 3.488, 12.836], [11.264, 9.259, 14.762], [13.128, 11.686, 11.21], [1.731, 13.213, 12.021], [7.826, 7.746, 5.642], [2.384, 1.921, 13.855], [11.335, 6.647, 10.96], [6.059, 8.078, 2.55], [9.466, 10.268, 10.363], [6.585, 6.417, 13.658], [7.543, 3.795, 1.398], [8.746, 8.656, 1.784], [0.494, 14.59, 2.027], [4.418, 4.333, 10.63], [3.166, 10.881, 3.519], [3.885, 5.023, 0.744], [6.897, 10.322, 6.02], [1.766, 11.653, 8.134], [12.026, 8.907, 7.363], [14.886, 11.037, 14.896], [8.041, 5.464, 9.144], [10.119, 11.97, 3.991], [7.523, 10.398, 13.833], [12.668, 0.285, 2.883], [1.981, 7.758, 1.753], [9.519, 13.44, 12.972], [3.37, 13.838, 4.688], [0.825, 2.006, 10.045], [10.488, 5.931, 14.678], [13.749, 3.419, 4.042], [11.966, 11.749, 7.323], [11.774, 0.421, 6.93], [0.38, 14.012, 8.195], [13.096, 2.949, 0.449], [0.692, 4.246, 11.737], [4.613, 6.077, 6.726], [14.107, 7.711, 4.704]]}}, "run_times": ["melt and quench on a learned NEP in LAMMPS, and an anneal on PET-MAD-S 1.6, 6 runs (98 to 102 atoms): 2,488 to 2,569 s each on 4 vCPUs (AMD EPYC).", "r²SCAN+rVV10 relaxation in VASP, 6 runs (98 to 102 atoms): 1,116 to 2,278 s each on 16 vCPUs (AMD EPYC, Intel Xeon).", "r²SCAN response to a field in VASP, 3 runs (98 to 102 atoms): 2,344 to 4,785 s each on 16 vCPUs (AMD EPYC, Intel Xeon).", "r²SCAN+rVV10 force constants in VASP, 3 runs (98 to 102 atoms): 533 to 897 s each on 16 vCPUs (AMD EPYC).", "r²SCAN+rVV10 elastic constants in VASP, 6 runs (98 to 102 atoms): 894 to 1,615 s each on 16 vCPUs (AMD EPYC, Intel Xeon).", "HSE06 levels in VASP, 4 runs (98 to 102 atoms): 216 to 354 s each on 16 vCPUs (AMD EPYC, Intel Xeon).", "r²SCAN optical spectrum in VASP, 4 runs (98 to 102 atoms): 773 to 883 s each on 16 vCPUs (AMD EPYC, Intel Xeon).", "r²SCAN response to a field in VASP, with no result: 6,803 s on 16 vCPUs (Intel Xeon)."]}